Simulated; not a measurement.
{"step": "Mo(N(CH3)2)3(NH2)* → Mo(HN(CH3)2)(N(CH3)2)2(NH)*", "face": "β-Mo₂N(001)", "about": "Part of a network of reactions for the thermal atomic layer deposition of Mo2N on itself. The slab was cut from the crystal at rev-vdW-DF2's lattice (a = 4.244, c = 7.987 Å), and is 10.3 Å thick, with its lowest 67% of atoms held and Mo and N outermost. In rev-vdW-DF2 it had the lowest surface energy of 12 endings with the film's own formula, of 8 low-index faces that aren't polar, each in its smallest cell. In rev-vdW-DF2's tests of this slab with Cl, CO and an adatom, a finer k-mesh than the energies' moved an energy of adsorption by up to 0.03 eV (1.3%), a wider cell (where the site was the same) by 0.01 eV (0.4%), and more held layers by 0.01 eV (0.6%), where the percentages are of those energies' mean size. In rev-vdW-DF2 3.5% of the bulk crystal's phonon modes are imaginary, down to 125i cm⁻¹, so it may distort, though this slab didn't. By that functional's static energies this ending would take up more N wherever the film is stable, so a lone fragment here binds to a face that would probably be partly covered. Vibrations are taken on a rigid slab, so by the reduced mass the stretch of a bond to one of its N, other than H's, can be a quarter or more too low. The film is taken to be this form of the crystal, though it may grow in another, or be amorphous.", "method": "Plane-wave PAW DFT in our DFT code. rev-vdW-DF2 made the structures and vibrations, from starts that learned potentials proposed, and r²SCAN+rVV10, optB88-vdW and RPBE are single points on those structures. optB88-vdW is close kin to rev-vdW-DF2, so their agreement shows little, and RPBE has no dispersion, so it binds large fragments too weakly. A star marks what is adsorbed. Each fragment is alone in its cell on a clean face, where a film that grows is crowded and rough. Energies are electronic, with no zero-point energy unless they say so. The slab is Mo108N54, with its lowest 108 atoms held, in a cell of 1.62 nm² by 30 Å, with a dipole correction. Its k-mesh is 2×2 shifted for structures and 2×2 shifted for energies, which are extrapolated from a Gaussian smearing of 0.2 eV. Each energy had a search for lower electronic states. rev-vdW-DF2's also tested for a magnet, and the other methods have spin only where it found one. Wavenumbers are with the slab held still, so by the reduced mass the stretch of a bond to one of its atoms is too low, by up to about half where that atom is much the lighter. Reactants and products are each at their lowest found, and apart, from runs that aren't among those timed here. Atoms count as bonded within 1.22 times the sum of their covalent radii plus 0.1 Å, and hollows of different stacking aren't told apart.", "search": "The learned potential PET-MAD began 18 scans and 40 guesses with the bonds half made, and refined the lowest, which it also tried at 24 other places. Another learned potential climbed from 32 copies of the lowest tops. DFT tried 4 of the lowest paths, and a lower one may exist. Moves between sites and conformers are taken to be faster than the step. One calculator jumped between all these structures, which is the likely cause of any warning on its trajectory's energy.", "known_errors": ["Against 15 barriers of small molecules on Ru, Rh, Ir and NiAl, derived from measurements (three are those of functionals that match molecular beams, one of them RPBE), the mean absolute error was 0.41 eV (46% of the mean size) in rev-vdW-DF2, 0.50 (55%) in r²SCAN+rVV10, 0.35 (39%) in optB88-vdW and 0.16 (18%) in RPBE. On average rev-vdW-DF2 put the 7 from the gas 0.56 eV (77%) too low, the 5 splittings on the surface 0.29 eV (31%) too low and the 3 recombinations 0.28 eV (22%) too high. In rev-vdW-DF2, 29 differences between them of over 0.2 eV (0.87 on average) were 58% off, and 86% had the right sign. So rev-vdW-DF2 missed our pass mark (0.2 eV and 25%, with differences under 50% off and 85% right in sign). RPBE met it. Trends between faces are barely tested. No measured case had a halogen, a precursor or a large ligand, or was on Mo or a silicide.", "In all 26 whole reactions that were checked against tabulated enthalpies (of metal halides, carbonyls and RuO₄), all four methods put the way from the gaseous precursor to the film too far uphill, by a mean 1.6 to 1.9 eV a molecule (47% to 57% of the mean size). Their spread doesn't show this error, and how it's shared among the steps is unknown.", "A random 162 steps were searched again on PET-MAD alone, about three times as hard and from another seed. In rev-vdW-DF2 its top was over 0.1 eV lower (about 14% of a typical barrier) in 24, and that much higher in 11. Only 10 of the lower ones were converged saddles that lead to the products, and those were at most 0.5 eV lower.", "As a test of the program alone, VASP made r²SCAN+rVV10 single points on the same structures for 1099 steps of smaller fragments without spin. Its barriers differed from our DFT code's by a mean 0.004 eV (0.6% of their mean size), and by at most 0.03."], "outcome": "The top is a saddle that was converged on DFT's forces, with a negative curvature along its mode. DFT relaxations from its two sides gave the structures before and after it. Those could stop at 0.05 eV/Å, so either may be a shelf and no true minimum.", "top_above_the_reactants_eV": {"rev-vdW-DF2": 1.46, "r²SCAN+rVV10": 1.15, "optB88-vdW": 1.49, "RPBE": 1.39, "range": "0.34 eV, 25% of their mean size (0.34 eV without RPBE)"}, "reaction_energy_eV": {"rev-vdW-DF2": 0.02, "r²SCAN+rVV10": -0.08, "optB88-vdW": 0.04, "RPBE": -0.04, "range": "0.12 eV, of values near zero (0.12 eV without RPBE)", "signs": "differ"}, "rates": {"about": "By transition-state theory, at kT/h over the highest in free energy of the top and the two sides, with no tunnelling, diffusion or count of equivalent paths. Where two fragments meet, a constant is per site, and is to be multiplied by both coverages. The adsorbate's atoms vibrate harmonically on a rigid slab, with imaginary modes and those under 50 cm⁻¹ raised to that, which understates the entropy of what is loosely bound.", "°C": [200, 300, 400], "forward": {"rev-vdW-DF2_zero_point_change_to_the_top_eV": -0.15, "rev-vdW-DF2_prefactor_over_the_top_at_300_°C_per_s": "4.9e+12", "log10_rate_constant_per_s": {"rev-vdW-DF2": [-1.3, 1.2, 2.9], "r²SCAN+rVV10": [2.0, 3.9, 5.2], "optB88-vdW": [-1.6, 0.9, 2.7], "RPBE": [-0.6, 1.7, 3.4], "range": [3.6, 3.0, 2.5], "range_without_RPBE": [3.6, 3.0, 2.5]}}, "backward": {"rev-vdW-DF2_zero_point_change_to_the_top_eV": -0.2, "rev-vdW-DF2_prefactor_over_the_top_at_300_°C_per_s": "1.3e+13", "log10_rate_constant_per_s": {"rev-vdW-DF2": [-0.2, 2.2, 3.9], "r²SCAN+rVV10": [2.0, 4.0, 5.4], "optB88-vdW": [-0.3, 2.1, 3.8], "RPBE": [-0.2, 2.2, 3.9], "range": [2.3, 1.9, 1.6], "range_without_RPBE": [2.3, 1.9, 1.6]}}}, "in_rev-vdW-DF2": {"apart": {"Mo(N(CH3)2)3(NH2)*": "Mo to 4 Mo; N to 1 Mo (×3)", "Mo(HN(CH3)2)(N(CH3)2)2(NH)*": "Mo to 4 Mo and 1 N; N to 1 Mo (×2); N to 2 Mo"}, "along_the_path": {"before": {"eV_against_the_top_on_the_structures_mesh": -0.95, "parting_N29–H31_Å": 1.02, "forming_N15–H31_Å": 2.58, "bonded": "Mo to 4 Mo; N to 1 Mo (×3)"}, "top": {"eV_against_the_top_on_the_structures_mesh": 0.0, "parting_N29–H31_Å": 1.33, "forming_N15–H31_Å": 1.27, "bonded": "Mo to 4 Mo; N to 1 Mo (×3)"}, "after": {"eV_against_the_top_on_the_structures_mesh": -0.86, "parting_N29–H31_Å": 2.4, "forming_N15–H31_Å": 1.03, "bonded": "Mo to 4 Mo; N to 1 Mo (×3)"}}, "at_the_top": {"bonds_to_the_slab_Å": {"Mo1–Mo(s)": [2.77, 2.83, 2.85, 3.02], "N6–Mo(s)": [2.19], "N24–Mo(s)": [2.18], "N29–Mo(s)": [2.03]}, "own_bonds_Å": {"Mo1–N6": 2.23, "C2–N6": 1.48, "N6–C7": 1.47, "Mo1–C11": 2.64, "Mo1–N15": 2.22, "C11–N15": 1.46, "N15–C16": 1.46, "Mo1–N24": 2.19, "C20–N24": 1.48, "N24–C25": 1.48, "Mo1–N29": 2.13, "N15–H31": 1.27, "N29–H31": 1.33}, "bader_charge_e": -0.86, "bader_charges_e": {"Mo1": 1.12, "C2": 0.31, "N6": -1.09, "C7": 0.31, "C11": 0.3, "N15": -1.08, "C16": 0.33, "C20": 0.3, "N24": -1.06, "C25": 0.29, "N29": -1.25}, "work_function_eV": {"clean": 4.16, "with_it": 3.24}, "d_band_centre_of_the_bonded_atoms_when_clean_eV": -0.31, "moment_of_the_cell_μB": 0.9, "largest_move_of_a_slab_atom_Å": 0.18, "wavenumbers_cm-1": "1360i 70 75 87 104 123 131 144 154 168 171 190 201 207 212 225 236 262 267 283 291 301 309 346 365 371 390 416 445 462 517 540 550 579 678 729 886 896 903 984 995 1029 1053 1058 1058 1078 1084 1106 1108 1114 1145 1173 1178 1195 1351 1355 1365 1382 1387 1390 1408 1410 1415 1415 1421 1423 1432 1434 1438 1449 1472 1474 1491 1584 2626 2773 2781 2851 2862 2872 2884 2889 2890 2898 2912 2923 2949 2972 2979 3063 3076 3097 3363", "structure_Å": "Mo1 0.00 0.00 1.82; C2 0.66 -3.18 2.64; H3 0.87 -2.94 3.71; H4 1.62 -3.21 2.11; H5 0.23 -4.19 2.60; N6 -0.27 -2.20 2.05; C7 -1.58 -2.55 2.63; H8 -2.36 -1.87 2.29; H9 -1.88 -3.59 2.33; H10 -1.53 -2.54 3.74; C11 -1.00 0.36 4.23; H12 -1.39 -0.50 4.80; H13 0.08 0.12 3.99; H14 -0.94 1.25 4.89; N15 -1.76 0.61 3.01; C16 -3.20 0.46 3.19; H17 -3.58 1.18 3.94; H18 -3.71 0.65 2.23; H19 -3.48 -0.55 3.53; C20 2.71 1.38 2.54; H21 3.80 1.47 2.30; H22 2.21 2.27 2.16; H23 2.63 1.35 3.64; N24 2.18 0.14 1.94; C25 2.98 -0.92 2.56; H26 4.06 -0.69 2.43; H27 2.78 -0.99 3.65; H28 2.79 -1.90 2.11; N29 -0.18 2.12 1.92; H30 0.42 2.76 2.46; H31 -1.27 1.69 2.55; Mo(s) 1.95 0.08 -0.23; Mo(s) -2.16 0.06 -0.29; Mo(s) -0.19 2.10 -0.11; Mo(s) -0.18 -1.97 -0.13"}}, "doubts": ["Some of these results are doubtful; see the notes after them."], "notes_on_the_results": {"doubts": ["The top has a moment in r²SCAN+rVV10 that differs from rev-vdW-DF2's by over 2 μB, so that energy may include the slab's own magnetism."]}, "run_times": ["a search for a fragment's poses with the learned potential PET-MAD (193 atoms): 1,747 s on 16 vCPUs (Intel Xeon).", "a search for a step's saddles with the learned potential PET-MAD (193 atoms): 1,597 s on 16 vCPUs (Intel Xeon).", "a run of our DFT code that needed more memory, 2 runs (193 atoms): 612 to 6,066 s each on 16 vCPUs (AMD EPYC).", "rev-vdW-DF2 search for a saddle and its ends in our DFT code, with the learned potential PET-MAD choosing the steps, 2 runs (193 atoms): 3,228 to 6,938 s each on 32 vCPUs (AMD EPYC).", "rev-vdW-DF2 relaxation of a slab in our DFT code (162 atoms): 446 s on 16 vCPUs (Intel Xeon).", "rev-vdW-DF2 single point on a slab in our DFT code, with a search for lower electronic states, 3 runs (162 to 193 atoms): 199 to 873 s each on 16 vCPUs (AMD EPYC, Intel Xeon).", "r²SCAN+rVV10 single point on a slab in our DFT code, with a search for lower electronic states, 2 runs (162 to 193 atoms): 519 to 4,991 s each on 16 vCPUs (Intel Xeon).", "optB88-vdW single point on a slab in our DFT code, with a search for lower electronic states, 2 runs (162 to 193 atoms): 121 to 801 s each on 16 vCPUs (AMD EPYC, Intel Xeon).", "RPBE single point on a slab in our DFT code, with a search for lower electronic states, 2 runs (162 to 193 atoms): 101 to 864 s each on 16 vCPUs (Intel Xeon).", "searches for saddles and their ends with a learned potential, and not DFT (193 atoms): 25 s on one shared H100.", "rev-vdW-DF2 force constants of an adsorbate by finite differences in our DFT code, 6 runs (193 atoms): 4,124 to 8,198 s each on 16 vCPUs (AMD EPYC, Intel Xeon)."]}